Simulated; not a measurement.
{"formula": "Mg4P6N12S", "space_group": "I-43m", "property": "point defect", "of": {"defect": "Al on Mg's site"}, "method": {"name": "r²SCAN supercell at one k-point, searched from several starting structures in PBEsol, corrected for its size, and set against HSE06's band edges", "program": "VASP 6.6.1, with our DFT code for the band edges and the permittivity, and pydefect 0.10.1 for the correction", "known_error": "Twenty donors' levels were 0.15 eV from measured ones on average, but the seven deeper than 0.1 eV were 0.4 off and the worst 1.4; formation energies were 0.5 eV off for Schottky and Frenkel pairs, nearly all in halides, and a like calculation of neutral oxygen vacancies was 0.8 eV off."}, "notes": ["The remaining notes are on the crystal's structure and ground state.", "The gap in r²SCAN is typically 20 to 30% too narrow, by our tests."], "caution": "Some of these results are doubtful; see the notes after them.", "values": {"host_band_gap_eV": 6.35, "stable_charges": [1, -1, -3], "transition_levels": [{"charges": "+1/-1", "above_valence_band_eV": 5.33, "below_conduction_band_eV": 1.03}, {"charges": "-1/-3", "above_valence_band_eV": 6.26, "below_conduction_band_eV": 0.1}], "formation_energy_with_fermi_level_at_valence_band_top_eV": {"+1": -2.69, "0": 2.77, "-1": 7.96, "-2": 14.36, "-3": 20.48}, "formation_energy_with_fermi_level_in_mid_gap_eV": 0.49, "growth_for_these_energies": {"favours_the_defect": "most", "chemical_potentials_from_elements_at_0_K_eV": {"Al": -2.23, "Mg": -2.59}, "in_equilibrium_with": ["N₂ gas at 1000 K and 1 bar", "elemental P", "solid MgS from the Materials Project", "solid AlN from the Materials Project"]}, "capture_of_a_carrier": {"charge_before": -1, "captures": "hole", "zero_phonon_line_eV": 5.2, "relaxation_energy_eV": 1.62, "mean_phonon_energy_meV": null, "huang_rhys_factor": null, "classical_barrier_to_nonradiative_capture_eV": null, "emission_peak_if_radiative_eV": 3.58, "emission_width_at_300_K_eV": 0.78}}, "structure": {"cell": {"a": 8.285}, "sites": [["Mg", "8c", 0.1713, 0.1713, 0.1713], ["P", "12d", 0.25, 0.5, 0], ["N", "24g", 0.1428, 0.1428, 0.4173], ["S", "2a", 0, 0, 0]], "relaxed_in": "r²SCAN", "starting_structure": "a measured one from the Crystallography Open Database"}, "ground_state": {"method": "r²SCAN", "program": "our DFT code", "energy_above_hull_meV_per_atom": 0, "magnetic_order": "none"}, "notes_on_the_results": {"notes": ["Charges from +1 to −3 were calculated, in a supercell of 92 atoms whose images lie 11.7 Å apart. There, at one mean-value k-point, away from Γ, VASP relaxed 22 defect structures with PBEsol, and then, with r²SCAN, the best at each charge that the defect held. A relaxation stops, often at its first step in the second functional, once it is predicted to gain under 4 meV more in the first or 8 meV in the second, and that gain is counted. One that runs out of steps may have up to 50 meV left. The size correction (after Kumagai and Oba) uses a static permittivity of 7.4.", "Aligned by the mean electrostatic potential, HSE06's valence-band top lies 0.66 eV below r²SCAN's, and its conduction-band bottom 0.17 eV above r²SCAN's, whose gap is 5.52 eV with the supercell's settings. Unless it is said below, a deep level stays put while those edges move, so its depth changes by that edge's shift.", "The level (+1/−1) takes more than one electron at once (negative U), and there the charge 0 lies 0.13 eV higher. The level (−1/−3) takes more than one electron at once (negative U), and there the charge −2 lies 0.14 eV higher.", "At a charge of +1, it has 3 N at 1.92 Å and 1 S at 2.35 Å, where Mg had 3 N at 2.07 Å and 1 S at 2.46 Å. At a charge of −1, it has 3 N at 1.99 Å, where Mg had 3 N at 2.07 Å and 1 S at 2.46 Å (of which 1 S is now 4.20 Å away), and lies 1.6 Å off the site. At a charge of −3, it has 3 N at 1.94 to 2.17 Å, where Mg had 3 N at 2.07 Å and 1 S at 2.46 Å (of which 1 S is now 4.26 Å away), and lies 1.7 Å off the site.", "At a charge of −1 the defect can capture a hole from the valence-band top, which frees 5.20 eV. The atoms then rearrange, by 8.8 amu^½ Å in mass-weighted distance, and give 1.62 eV to phonons, so the emission peaks at 3.58 eV. Of that relaxation, 0.24 eV is the correction for the cell's size, mostly for the ions' polarisation beyond it. The motion and its forces are only those within the cell. An atom moves by 1.5 Å or more, so that distance is too long if a like site lies nearer. By the forces that set off that motion, the phonons' mean energy is 51 meV, and so the Huang–Rhys factor is 32. That makes the band 0.68 eV wide at half its height in the cold, and 0.78 eV at 300 K. The two states' parabolas cross 2.0 eV up, which is the classical barrier to capture without light. Any error in HSE06's gap passes into these energies. This capture is at the level (0/−1), 5.20 eV above the valence-band top and 1.15 eV below the conduction-band bottom. That isn't among the levels above, since the state at a charge of 0 misses being stable by 0.13 eV where it comes nearest. In that state, with one unpaired electron and 72% of the atoms' spin on one Al and one S, it has 3 N at 2.01 Å, where Mg had 3 N at 2.07 Å and 1 S at 2.46 Å (of which 1 S is now 2.86 Å away). One pair of parabolas doesn't describe so long a move, so the phonons' energy, the Huang–Rhys factor and the barrier can't be trusted. The hole is taken from its band's edge, though by this method it first traps itself in this crystal, by 0.41 eV, which would lower the zero-phonon line by as much. In our tests in GaN, this method's emission peaks were 0.15 to 0.9 eV too low.", "That near the conduction-band bottom, and at so high a charge, (−1/−3) may not lie in the gap at all, given the error of the correction for the cell's size.", "N₂ is taken as no richer than at 1000 K and 1 bar, and all else is at 0 K. With the Fermi level less than 2.69 eV above the valence-band top its energy is below zero, so it would form until it had pushed the Fermi level back.", "The size correction reaches 1.8 eV, so the energy at a charge of −3 is less sure. The level (−1/−3) lies inside r²SCAN's own conduction band, and would leave the gap if it moved with that edge to HSE06's. This Al has its usual valence at a charge of +1, so at −3 the last electrons may be trapped on the host's atoms beside it. Only the nearest neighbours are listed, so longer bonds may be left out. HSE06 often makes so wide a gap too narrow, by a few tenths of an eV or, in the widest, by over 2 eV, so levels may lie further from one edge or both than is given, and one just inside the true gap may be missed. The edges' error also passes into the formation energies of charged states, and of those with a shallow or localised carrier."]}, "run_times": {"this_property": ["Our DFT code, r²SCAN single point (23 atoms, 32 k-points): 11 s on 4 vCPUs (AMD EPYC).", "Our DFT code, HSE06 single point with band energies (23 atoms, 3×3×3 k-mesh, bands at 2 k-points): 33 s on 16 vCPUs (AMD EPYC).", "Our DFT code, r²SCAN single point with band energies (23 atoms, 4×4×4 k-mesh, bands at 4 k-points): 13 s on 4 vCPUs (AMD EPYC).", "Our DFT code, r²SCAN DFPT Γ-point phonons, permittivity and Born charges with their ground state (23 atoms, 32 k-points, further k-points of its own for the field's response): 92 s on 16 vCPUs (Intel Xeon).", "pydefect, finite-size charge corrections, 24 runs: 2 to 3 s each on 4 vCPUs, summing to 53 s.", "Its runs, timed or not, include those on the perfect crystal, and any on an element, but not those behind its hull of competing phases."]}}